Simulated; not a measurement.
{"formula": "La4SiO8", "space_group": "Pnma", "property": "point defect", "of": {"defect": "interstitial Si"}, "method": {"name": "r²SCAN supercell at one k-point, searched from several starting structures in PBEsol, relaxed in VASP, given its energies by single points in our DFT code, corrected for its size, and set against HSE06's band edges", "program": "VASP 6.6.1 for the supercells' structures, with our DFT code for their energies, our DFT code for the band edges and the permittivity, and pydefect 0.10.1 for the correction", "known_error": "This sort of defect wasn't checked systematically, but donors' levels deeper than 0.1 eV were 0.4 eV from measured ones on average, and anion vacancies' 0.6 eV; formation energies were 0.5 eV off for Schottky and Frenkel pairs, nearly all in halides, and a like calculation of neutral oxygen vacancies was 0.8 eV off. All those tests but the oxygen vacancies' had VASP's energies for the supercells, and not our DFT code's. The cells weren't relaxed again in our DFT code, which would usually change the energies only slightly. A capture's relaxation and emission peak are more sensitive to that."}, "notes": ["Charges from +4 to 0 were calculated, in a supercell of 104 atoms whose images lie 9.6 Å apart. There, at one mean-value k-point, away from Γ, VASP relaxed 19 defect structures with PBEsol, and then, with r²SCAN, the best at each charge that the defect held. A relaxation stops, often at its first step in the second functional, once it is predicted to gain under 4 meV more in the first or 8 meV in the second, and that gain is counted. One that runs out of steps may have up to 50 meV left. The size correction (after Kumagai and Oba) uses a static permittivity of 15.2 to 19.7 by axis.", "The remaining notes are on the crystal's structure and ground state.", "The gap in r²SCAN is typically 20 to 30% too narrow, by our tests."], "caution": "Some of these results are doubtful; see the notes after them.", "structure": {"cell": {"a": 18.127, "b": 7.642, "c": 5.795}, "sites": [["La", "4c", 0.0095, 0.25, 0.0124], ["La", "4c", 0.2185, 0.25, 0.0275], ["La", "8d", 0.1053, 0.0085, 0.514], ["Si", "4c", 0.3082, 0.25, 0.4927], ["O", "4c", 0.1166, 0.25, 0.2592], ["O", "4c", 0.1246, 0.25, 0.7688], ["O", "4c", 0.3386, 0.25, 0.7605], ["O", "4c", 0.3764, 0.25, 0.3014], ["O", "8d", 0.0043, 0.5148, 0.26], ["O", "8d", 0.2409, 0.5747, 0.9328]], "relaxed_in": "r²SCAN", "starting_structure": "a guess, made by putting other elements into another crystal's structure, and relaxing or resizing it with learned potentials"}, "values": {"host_band_gap_eV": 5.7, "stable_charges": [4, 2, 0], "further_charges_may_be_stable": true, "transition_levels": [{"charges": "+4/+2", "above_valence_band_eV": 3.22, "below_conduction_band_eV": 2.48}, {"charges": "+2/0", "above_valence_band_eV": 3.91, "below_conduction_band_eV": 1.79}], "formation_energy_with_fermi_level_at_valence_band_top_eV": {"+4": -10.47, "+3": -6.77, "+2": -4.03, "+1": -0.1, "0": 3.8}, "formation_energy_with_fermi_level_in_mid_gap_eV": 0.93, "growth_for_these_energies": {"favours_the_defect": "most", "chemical_potentials_from_elements_at_0_K_eV": {"Si": -0.26}, "in_equilibrium_with": ["solid La₂SiO₅ from the Materials Project", "solid La₆Si₁₁ (structure by analogy)"]}, "opposite_growth": {"chemical_potentials_from_elements_at_0_K_eV": {"Si": -8.23}, "in_equilibrium_with": ["O₂ gas at 1000 K and 1 bar", "solid La₂O₃ from the Materials Project"], "adds_to_formation_energy_eV": 7.98}, "capture_of_a_carrier": {"charge_before": 3, "captures": "electron", "zero_phonon_line_eV": 2.96, "relaxation_energy_eV": null, "mean_phonon_energy_meV": null, "huang_rhys_factor": null, "classical_barrier_to_nonradiative_capture_eV": null, "emission_peak_if_radiative_eV": null, "emission_width_at_300_K_eV": null}}, "ground_state": {"method": "r²SCAN", "program": "our DFT code", "energy_above_hull_meV_per_atom": 0, "magnetic_order": "none"}, "notes_on_the_results": {"notes": ["Aligned by the mean electrostatic potential, HSE06's valence-band top lies 0.66 eV below r²SCAN's, and its conduction-band bottom 0.48 eV above r²SCAN's, whose gap is 4.56 eV with the supercell's settings. Unless it is said below, a deep level stays put while those edges move, so its depth changes by that edge's shift.", "The formation energies and levels are from single points in our DFT code with r²SCAN, at the same k-point, on the structures that VASP relaxed: the perfect cell's and the defect's at charges of +4, +3, +2, +1 and 0. The elements' energies are our DFT code's too, as the chemical potentials are. The structures, the spins, the orbitals that decide which states count and the relaxation that follows a capture are VASP's. So are r²SCAN's own gap and band edges above.", "The level (+4/+2) takes more than one electron at once (negative U), and there the charge +3 lies 0.48 eV higher. The level (+2/0) takes more than one electron at once, but there the charge +1 lies 0.02 eV higher, so near that a negative U isn't shown.", "At a charge of +2, it has 3 O at 1.67 to 1.76 Å, and one La atom has moved 1.0 Å away from it. At a charge of +4, it has 4 O at 1.62 to 1.66 Å, and one O atom has moved 1.6 Å towards it. At a charge of 0, it has 2 O at 1.73 Å, and one La atom has moved 0.7 Å away from it.", "From its element at 0 K, whatever else that would form, it costs 0.26 eV less.", "At a charge of +3 the defect can capture an electron from the conduction-band bottom, which frees 2.96 eV. The energy that the atoms then give to phonons is uncertain, since before they move the captured carrier may lie partly in a band, so it isn't given, and nor is what follows from it. Any error in HSE06's gap passes into these energies. This capture is at the level (+3/+2), 2.74 eV above the valence-band top and 2.96 eV below the conduction-band bottom. That isn't among the levels above, since the state at a charge of +3 misses being stable by 0.48 eV where it comes nearest. In that state, with one unpaired electron and 74% of the atoms' spin on three La, it has 4 O at 1.61 to 1.66 Å, and one O atom has moved 1.9 Å towards it.", "Much of the conduction-band bottom lies on La, whose 4f levels r²SCAN misplaces, so the defect's levels are less sure than usual. No run was made at a negative charge, since the search stops where PBEsol shows no level of the defect's own for more electrons, so such a state isn't ruled out.", "O₂ is taken as no richer than at 1000 K and 1 bar, and all else is at 0 K. With the Fermi level less than 2.62 eV above the valence-band top its energy is below zero, so it would form until it had pushed the Fermi level back.", "The size correction reaches 1.6 eV, so the energy at a charge of +4 is less sure. Each charge's spin was chosen at a k-point that splits degenerate levels, and in PBEsol unless another came close there, so a higher one may be the true one. Only its likeliest places were calculated, so a lower one may have been missed. Only the nearest neighbours are listed, so longer bonds may be left out. HSE06 often makes so wide a gap too narrow, by a few tenths of an eV or, in the widest, by over 2 eV, so levels may lie further from one edge or both than is given, and one just inside the true gap may be missed. The edges' error also passes into the formation energies of charged states, and of those with a shallow or localised carrier."]}, "run_times": {"this_property": ["Our DFT code, r²SCAN single point (52 atoms, 12 k-points): 14 s on 4 vCPUs (AMD EPYC).", "Our DFT code, HSE06 single point with band energies (52 atoms, 8 k-points, bands at 2 k-points): 5.4 min on 32 vCPUs (AMD EPYC).", "Our DFT code, r²SCAN single point with band energies (52 atoms, 30 k-points, bands at 4 k-points): 11 s on 16 vCPUs (AMD EPYC).", "Our DFT code, r²SCAN DFPT Γ-point phonons, permittivity and Born charges with their ground state (52 atoms, 12 k-points, further k-points of its own for the field's response): 3.9 min on 16 vCPUs (Intel Xeon).", "pydefect, finite-size charge corrections, 22 runs: 2 to 16 s each on 4 vCPUs, summing to 68 s.", "Our DFT code, r²SCAN single point, 6 runs (1 k-point): from 55 s (104 atoms) to 3.5 min (105 atoms, spin-polarised, charged cell) on 4 vCPUs (Intel Xeon), summing to 13 min.", "Its runs, timed or not, include those on the perfect crystal, and any on an element, but not those behind its hull of competing phases."]}}